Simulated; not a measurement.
{"formula": "CuIrS2", "space_group": "R-3m", "property": "electric field gradients and quadrupole couplings", "method": {"name": "r²SCAN", "program": "dft", "known_error": "These runs use's own PAW data, which differ from the ground state's."}, "notes": ["The gradients are for atoms at rest. Vzz is the tensor's principal value of largest size. A coupling is the size of eQVzz/h, for the isotope's tabulated quadrupole moment Q (Stone, IAEA, INDC(NDS)-0833, 2021).", "Spin–orbit coupling is left out, which can move the gradients at and beside Ir. In our tests it moved some heavy elements' by next to nothing, and Bi's in Bi₂Se₃ by over half.", "The remaining notes are on the crystal's structure and ground state.", "r²SCAN puts Cu's and Ag's filled d levels too high, so such a compound's gap is typically 0.6 to 1.1 eV too narrow, and can close."], "structure": {"cell": {"a": 3.587, "c": 19.809}, "sites": [["Cu", "3a", 0, 0, 0], ["Ir", "3b", 0, 0, 0.5], ["S", "6c", 0, 0, 0.1079]], "relaxed_in": "r²SCAN", "starting_structure": "a calculated one from the Alexandria database"}, "values": {"sites": {"Cu": {"Vzz_1e21_V_per_m2": -10.4, "asymmetry": 0.0, "isotope": "63Cu", "quadrupole_coupling_size_MHz": 55.4, "highest_NQR_line_MHz": 27.7}, "Ir": {"Vzz_1e21_V_per_m2": 13.8, "asymmetry": 0.0, "Vzz_axis": "along c", "isotope": "191Ir", "quadrupole_coupling_size_MHz": 271, "highest_NQR_line_MHz": 136}, "S": {"Vzz_1e21_V_per_m2": -1.24, "asymmetry": 0.0, "isotope": "33S", "quadrupole_coupling_size_MHz": 2.08, "highest_NQR_line_MHz": 1.04}}}, "ground_state": {"method": "r²SCAN", "program": "dft", "energy_above_hull_meV_per_atom": 51, "magnetic_order": "none"}, "notes_on_the_results": {"notes": ["By Löwdin's projections in the DFT code, Ir's d orbitals hold 7.86 electrons, and dxy + dx²−y² − (dxz + dyz)/2 − dz² is −0.04, with z along the axis of Vzz. These counts move charge from anions to cations, so they compare only between sites with like neighbours, and to about 0.03 electron. A positive imbalance makes Vzz more positive, but uneven p orbitals, which aren't counted, often outweigh it.", "The gradient at Ir is less sure than the known error says."]}, "run_times": {"this_property": ["r²SCAN single point with electric field gradients (4 atoms, 578 k-points): 8 s on 4 vCPUs (Intel Xeon).", "r²SCAN single point (4 atoms, 578 k-points): 8 s on 4 vCPUs (AMD EPYC).", "Together these used 64 vCPU-seconds."]}}